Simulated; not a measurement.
{"step": "Al(CH3CH(CH2)CH3)3* + Ti(N(CH3)2)2Cl2* → Al(CH3CH(CH2)CH3)3Cl* + Ti(N(CH3)2)2Cl*", "abbreviations": {"CH3CH(CH2)CH3": "isobutyl, C4H9"}, "face": "γ-TiAl(110)", "about": "Part of a network of reactions for the thermal atomic layer deposition of TiAl on itself. The slab was cut from the crystal at rev-vdW-DF2's lattice (a = 2.808, c = 4.064 Å), and is 8.4 Å thick, with its lowest 57% of atoms held and Al outermost. Its indices are those of the usual four-atom cell, whose a is √2 times that one. In rev-vdW-DF2 it had the lowest surface energy, by only 1 to 3%, of 8 endings of 5 low-index faces that aren't polar, each in its smallest cell, at chemical potentials midway between those of the film's equilibria with its two neighbouring solids. In rev-vdW-DF2's tests of this slab with Cl, CO and an adatom, a finer k-mesh than the energies' moved an energy of adsorption by up to 0.02 eV (1.3%), a wider cell (where the site was the same) by 0.02 eV (1.4%), and more held layers by 0.09 eV (6.0%), where the percentages are of those energies' mean size. The film is taken to be this form of the crystal, though it may grow in another, or be amorphous. The clean slab has no moment in rev-vdW-DF2, but r²SCAN+rVV10 has a magnetic state that is 5 meV an atom lower, which isn't used.", "method": "Plane-wave PAW DFT in our DFT code. rev-vdW-DF2 made the structures and vibrations, from starts that learned potentials proposed, and r²SCAN+rVV10, optB88-vdW and RPBE are single points on those structures. optB88-vdW is close kin to rev-vdW-DF2, so their agreement shows little, and RPBE has no dispersion, so it binds large fragments too weakly. A star marks what is adsorbed. Each fragment is alone in its cell on a clean face, where a film that grows is crowded and rough. Energies are electronic, with no zero-point energy unless they say so. The slab is Al64Ti48, with its lowest 64 atoms held, in a cell of 1.83 nm² by 30 Å, with a dipole correction. Its k-mesh is 2×2 shifted for structures and 2×2 shifted for energies, which are extrapolated from a Gaussian smearing of 0.2 eV. Each energy had a search for lower electronic states. rev-vdW-DF2's also tested for a magnet, and the other methods have spin only where it found one. Wavenumbers are with the slab held still, so by the reduced mass the stretch of a bond to one of its atoms is too low, by up to about half where that atom is much the lighter. Reactants and products are each at their lowest found, and apart, from runs that aren't among those timed here. For a metal complex that any cycle doses, a whole silane, H2, O2, O3 and N2O, that is only among the forms in which it lands from the gas. Atoms count as bonded within 1.22 times the sum of their covalent radii plus 0.1 Å, and hollows of different stacking aren't told apart.", "search": "The learned potential PET-MAD began 36 scans and 80 guesses with the bonds half made, and refined the lowest, which it also tried at 24 other places. Another learned potential climbed from 32 copies of the lowest tops. DFT tried 1 of the lowest paths, and a lower one may exist. Moves between sites and conformers are taken to be faster than the step. One calculator jumped between all these structures, which is the likely cause of any warning on its trajectory's energy.", "known_errors": ["Against 15 barriers of small molecules on Ru, Rh, Ir and NiAl, derived from measurements (three are those of functionals that match molecular beams, one of them RPBE), the mean absolute error was 0.41 eV (46% of the mean size) in rev-vdW-DF2, 0.50 (55%) in r²SCAN+rVV10, 0.35 (39%) in optB88-vdW and 0.16 (18%) in RPBE. On average rev-vdW-DF2 put the 7 from the gas 0.56 eV (77%) too low, the 5 splittings on the surface 0.29 eV (31%) too low and the 3 recombinations 0.28 eV (22%) too high. In rev-vdW-DF2, 29 differences between them of over 0.2 eV (0.87 on average) were 58% off, and 86% had the right sign. So rev-vdW-DF2 missed our pass mark (0.2 eV and 25%, with differences under 50% off and 85% right in sign). RPBE met it. Trends between faces are barely tested. No measured case had a halogen, a precursor or a large ligand, or was on Mo or a silicide.", "In all 26 whole reactions that were checked against tabulated enthalpies (of metal halides, carbonyls and RuO₄), all four methods put the way from the gaseous precursor to the film too far uphill, by a mean 1.6 to 1.9 eV a molecule (47% to 57% of the mean size). Their spread doesn't show this error, and how it's shared among the steps is unknown.", "A random 162 steps were searched again on PET-MAD alone, about three times as hard and from another seed. In rev-vdW-DF2 its top was over 0.1 eV lower (about 14% of a typical barrier) in 24, and that much higher in 11. Only 10 of the lower ones were converged saddles that lead to the products, and those were at most 0.5 eV lower.", "As a test of the program alone, VASP made r²SCAN+rVV10 single points on the same structures for 1099 steps of smaller fragments without spin. Its barriers differed from our DFT code's by a mean 0.004 eV (0.6% of their mean size), and by at most 0.03."], "outcome": "The top is a saddle that was converged on DFT's forces, with a negative curvature along its mode. DFT relaxations from its two sides gave the structures before and after it. Those could stop at 0.05 eV/Å, so either may be a shelf and no true minimum.", "top_above_the_reactants_eV": {"rev-vdW-DF2": 0.54, "r²SCAN+rVV10": 0.77, "optB88-vdW": 0.32, "RPBE": 0.37, "range": "0.45 eV, 90% of their mean size (0.45 eV without RPBE)"}, "reaction_energy_eV": {"rev-vdW-DF2": 0.06, "r²SCAN+rVV10": 0.2, "optB88-vdW": -0.11, "RPBE": -0.36, "range": "0.56 eV, 307% of their mean size (0.31 eV without RPBE)", "signs": "differ"}, "rates": {"about": "By transition-state theory, at kT/h over the highest in free energy of the top and the two sides, with no tunnelling, diffusion or count of equivalent paths. Where two fragments meet, a constant is per site, and is to be multiplied by both coverages. The adsorbate's atoms vibrate harmonically on a rigid slab, with imaginary modes and those under 50 cm⁻¹ raised to that, which understates the entropy of what is loosely bound.", "°C": [200, 300, 400], "forward": {"rev-vdW-DF2_zero_point_change_to_the_top_eV": -0.06, "rev-vdW-DF2_prefactor_over_the_top_at_300_°C_per_s": "9.1e+13", "log10_rate_constant_per_s": {"rev-vdW-DF2": [8.8, 9.7, 10.4], "r²SCAN+rVV10": [6.3, 7.7, 8.7], "optB88-vdW": [11.1, 11.7, 12.1], "RPBE": [10.5, 11.2, 11.6], "range": [4.8, 4.0, 3.4], "range_without_RPBE": [4.8, 4.0, 3.4]}}, "backward": {"rev-vdW-DF2_zero_point_change_to_the_top_eV": 0.02, "rev-vdW-DF2_prefactor_over_the_top_at_300_°C_per_s": "1.1e+12", "log10_rate_constant_per_s": {"rev-vdW-DF2": [6.7, 7.6, 8.3], "r²SCAN+rVV10": [5.7, 6.8, 7.6], "optB88-vdW": [7.3, 8.1, 8.7], "RPBE": [4.0, 5.4, 6.4], "range": [3.3, 2.7, 2.3], "range_without_RPBE": [1.6, 1.3, 1.1]}}}, "in_rev-vdW-DF2": {"apart": {"Al(CH3CH(CH2)CH3)3*": "Al to 2 Al and 1 Ti; C to 1 Al (×2)", "Ti(N(CH3)2)2Cl2*": "Ti to 4 Al and 1 Ti; N to 1 Al (×2); Cl to 1 Al (×2)", "Al(CH3CH(CH2)CH3)3Cl*": "Cl to 1 Al", "Ti(N(CH3)2)2Cl*": "Ti to 4 Al and 1 Ti; N to 1 Al (×2)"}, "along_the_path": {"before": {"eV_against_the_top_on_the_structures_mesh": -0.56, "parting_Ti41–Cl61_Å": 2.38, "forming_Al1–Cl61_Å": 5.84, "bonded": "Al to 1 Al; Ti to 4 Al and 1 Ti; N to 1 Al (×2); Cl to 1 Al (×2)"}, "top": {"eV_against_the_top_on_the_structures_mesh": 0.0, "parting_Ti41–Cl61_Å": 3.53, "forming_Al1–Cl61_Å": 2.49, "bonded": "Ti to 4 Al and 1 Ti; N to 1 Al (×2); Cl to 1 Al (×2)"}, "after": {"eV_against_the_top_on_the_structures_mesh": -0.6, "parting_Ti41–Cl61_Å": 4.92, "forming_Al1–Cl61_Å": 2.45, "bonded": "Ti to 4 Al and 1 Ti; N to 1 Al (×2); Cl to 1 Al (×2)"}}, "at_the_top": {"bonds_to_the_slab_Å": {"Ti41–Ti(s)": [2.72], "Ti41–Al(s)": [2.84, 2.85, 2.86, 3.06], "N46–Al(s)": [1.98], "N55–Al(s)": [1.98], "Cl60–Al(s)": [2.41], "Cl61–Al(s)": [2.55]}, "own_bonds_Å": {"Al1–C2": 2.0, "C2–C5": 1.54, "C5–C7": 1.53, "C5–C11": 1.53, "Al1–C15": 2.02, "C15–C18": 1.54, "C18–C20": 1.53, "C18–C24": 1.53, "Al1–C28": 2.0, "C28–C31": 1.54, "C31–C33": 1.53, "C31–C37": 1.53, "Ti41–N46": 2.19, "C42–N46": 1.48, "N46–C47": 1.48, "Ti41–N55": 2.22, "C51–N55": 1.48, "N55–C56": 1.48, "Ti41–Cl60": 2.4, "Al1–Cl61": 2.49}, "bader_charge_e": -2.01, "bader_charges_e": {"Al1": 2.26, "C2": -0.65, "C5": 0.09, "C7": 0.02, "C11": 0.03, "C15": -0.62, "C18": 0.08, "C20": 0.02, "C24": 0.01, "C28": -0.65, "C31": 0.09, "C33": 0.02, "C37": 0.02, "Ti41": 1.2, "C42": 0.3, "N46": -1.36, "C47": 0.28, "C51": 0.29, "N55": -1.36, "C56": 0.29, "Cl60": -0.74, "Cl61": -0.86}, "work_function_eV": {"clean": 4.27, "with_it": 4.37}, "d_band_centre_of_the_bonded_atoms_when_clean_eV": 1.13, "largest_move_of_a_slab_atom_Å": 0.24, "wavenumbers_cm-1": "33i 23 26 34 44 50 53 59 64 66 74 78 84 87 92 95 114 118 128 132 141 147 154 159 172 174 182 188 198 208 221 231 234 240 241 242 244 258 266 271 272 279 281 286 290 296 314 328 334 345 371 377 401 404 412 414 417 425 503 514 556 589 615 637 665 708 800 803 808 884 890 891 893 898 916 930 930 932 936 937 972 988 995 1004 1011 1019 1045 1053 1069 1070 1086 1091 1108 1121 1124 1144 1148 1151 1153 1158 1169 1187 1190 1194 1199 1287 1291 1297 1301 1304 1307 1340 1340 1343 1350 1360 1361 1366 1378 1381 1385 1388 1410 1411 1415 1418 1420 1422 1430 1430 1433 1434 1435 1436 1437 1439 1442 1445 1446 1448 1448 1451 1452 1454 2737 2839 2848 2862 2869 2873 2878 2880 2891 2895 2899 2900 2901 2908 2911 2912 2919 2923 2929 2932 2933 2945 2952 2960 2963 2972 2974 2980 2982 2982 2989 2993 2997 2997 3001 3018 3026 3035 3050", "structure_Å": "Al1 0.00 0.00 3.95; C2 -0.75 0.64 5.69; H3 -0.01 0.34 6.46; H4 -0.74 1.75 5.72; C5 -2.14 0.15 6.11; H6 -2.16 -0.96 6.03; C7 -3.24 0.70 5.19; H8 -3.04 0.49 4.13; H9 -3.31 1.79 5.31; H10 -4.23 0.27 5.44; C11 -2.46 0.50 7.57; H12 -2.45 1.59 7.71; H13 -3.45 0.12 7.87; H14 -1.71 0.07 8.25; C15 -1.00 -1.53 3.10; H16 -0.47 -1.73 2.14; H17 -2.03 -1.20 2.84; C18 -1.05 -2.83 3.92; H19 -1.34 -2.57 4.96; C20 0.33 -3.49 3.98; H21 0.31 -4.43 4.56; H22 0.67 -3.75 2.96; H23 1.09 -2.83 4.42; C24 -2.09 -3.83 3.40; H25 -3.09 -3.37 3.35; H26 -1.83 -4.16 2.38; H27 -2.15 -4.72 4.04; C28 1.98 -0.13 3.72; H29 2.34 -0.79 4.54; H30 2.16 -0.72 2.79; C31 2.87 1.12 3.71; H32 2.58 1.74 2.83; C33 2.67 1.96 4.97; H34 1.63 2.29 5.09; H35 3.32 2.86 4.97; H36 2.93 1.37 5.87; C37 4.36 0.77 3.54; H38 4.53 0.19 2.62; H39 4.99 1.68 3.48; H40 4.71 0.17 4.39; Ti41 -1.07 5.30 1.55; C42 1.45 6.84 2.93; H43 1.15 7.79 2.47; H44 1.02 6.80 3.95; H45 2.55 6.83 3.02; N46 1.01 5.69 2.12; C47 1.65 4.48 2.69; H48 1.28 4.28 3.71; H49 2.75 4.62 2.75; H50 1.45 3.60 2.06; C51 -3.98 5.76 2.74; H52 -5.02 5.40 2.81; H53 -3.96 6.68 2.14; H54 -3.64 6.02 3.76; N55 -3.12 4.71 2.16; C56 -3.30 3.51 3.00; H57 -2.80 3.62 3.98; H58 -2.91 2.61 2.52; H59 -4.38 3.35 3.20; Cl60 -1.47 7.50 2.41; Cl61 -0.48 1.94 2.47; Ti(s) -1.06 5.18 -1.17; Al(s) -0.98 7.73 0.07; Al(s) 1.32 6.00 0.19; Al(s) -3.42 4.34 0.24; Al(s) -1.13 2.61 0.09"}}, "notes": ["Whatever has over nine atoms other than H is in a wider cell than the rest. Each energy is taken against its own cell's clean slab."], "run_times": ["a search for a fragment's poses with the learned potential PET-MAD (152 atoms): 2,538 s on 16 vCPUs (AMD EPYC).", "a search for a step's saddles with the learned potential PET-MAD (173 atoms): 7,948 s on 16 vCPUs (AMD EPYC).", "rev-vdW-DF2 search for a saddle and its ends in our DFT code, with the learned potential PET-MAD choosing the steps (173 atoms): 3,160 s on 16 vCPUs (Intel Xeon).", "rev-vdW-DF2 relaxation of a slab in our DFT code (112 atoms): 58 s on 16 vCPUs (AMD EPYC).", "rev-vdW-DF2 single point on a slab in our DFT code, with a search for lower electronic states, 3 runs (112 to 173 atoms): 33 to 925 s each on 16 vCPUs (AMD EPYC).", "r²SCAN+rVV10 single point on a slab in our DFT code, with a search for lower electronic states, 2 runs (112 to 173 atoms): 129 to 347 s each on 16 vCPUs (AMD EPYC, Intel Xeon).", "optB88-vdW single point on a slab in our DFT code, with a search for lower electronic states, 2 runs (112 to 173 atoms): 51 to 73 s each on 16 vCPUs (AMD EPYC).", "RPBE single point on a slab in our DFT code, with a search for lower electronic states, 2 runs (112 to 173 atoms): 94 to 101 s each on 16 vCPUs (Intel Xeon).", "searches for saddles and their ends with a learned potential, and not DFT (173 atoms): 67 s on one shared H100.", "rev-vdW-DF2 force constants of an adsorbate by finite differences in our DFT code, 11 runs (173 atoms): 905 to 4,270 s each on 16 vCPUs (AMD EPYC, Intel Xeon)."]}